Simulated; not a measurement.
{"formula": "Mg5Pd6Si", "space_group": "Cmmm", "property": "Bader charges", "method": {"name": "r²SCAN, with Bader's analysis of the density", "program": "our DFT code", "known_error": "In our tests on over 100 crystals, our DFT code's and VASP's mean charges of an element differed by 0.01 e in the median, and by about 0.3 e at most, in perchlorates, where our DFT code's match a calculation with all the electrons."}, "notes": ["Sites are numbered by element in the order of the structure's list, and are given only where an element's atoms differ by 0.05 e or more.", "A Bader charge is not an oxidation state: in a salt it's usually smaller, and in an alloy it also counts how the atoms share the space.", "Our own script averages the atoms' charges, and gives any maximum of the density on a bond between two like atoms of a non-metal or metalloid to those atoms.", "Electrons between the atoms, as in an electride, count as an atom's unless the density has a maximum there."], "values": {"mean_charges_e": {"Mg": 1.59, "Pd": -1.38, "Si": 0.36}, "charges_of_unlike_sites_e": {"Pd1": -1.14, "Pd2": -1.51}, "mean_basin_volumes_Å3": {"Mg": 5.5, "Pd": 23.8, "Si": 13.4}}, "structure": {"cell": {"a": 4.459, "b": 13.365, "c": 6.158}, "sites": [["Mg", "2a", 0, 0, 0], ["Mg", "4i", 0, 0.3305, 0], ["Mg", "4j", 0, 0.3287, 0.5], ["Pd", "4l", 0, 0.5, 0.2667], ["Pd", "8n", 0, 0.1563, 0.2605], ["Si", "2d", 0, 0, 0.5]], "relaxed_in": "r²SCAN", "starting_structure": "a calculated one from the Alexandria database"}, "ground_state": {"method": "r²SCAN", "program": "our DFT code", "energy_above_hull_meV_per_atom": 10, "magnetic_order": "none"}, "run_times": {"this_property": ["Our DFT code, r²SCAN single point with Bader charges (12 atoms, 480 k-points): 37 s on 4 vCPUs (AMD EPYC)."]}}